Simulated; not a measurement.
{"material": "amorphous SiO₂/largely crystalline HfO₂ with an oxide layer of 50% Eu and 50% Nb", "family": "dipole layers between amorphous silica and largely crystalline hafnia", "design": {"dopant": "Eu", "codopant": "Nb", "share": 50}, "added_cations_1e14_per_cm2": {"Eu": 3.63, "Nb": 3.63}, "method": "Learned potentials made this structure. NEP89 quenched the two films, and PET-MAD relaxed them, and then, with every mass set to 25 u, melted the middle of the stack at 5000 K, held it at 3200 K for 4.5 ps, cooled it to 1400 K in 9 ps and then to 100 K, and relaxed it. r²SCAN in VASP at 420 eV (PAW, Γ point, dipole correction) then relaxed it for up to 12 steps, towards 0.12 eV/Å. Atoms tagged 0 stayed where the potentials put them, and those tagged 2 moved as one body. A threshold shift is the vacuum step of a blank, which is the same stack with a layer of HfO₂, less this stack's. The learned potential is poor for open 4f shells, so it melted Y in place of Eu, and only the DFT relaxation tells the two apart. There Eu is trivalent, with its 4f electrons held in the core, so their levels are left out of the gap. Our DFT code has no PAW file of Eu, Gd or Yb with 4f in the core, so VASP calculated these cells. The undoped ones are our DFT code's.", "check_against_measurements": "This method missed its check: for six elements, differences between mean shifts were 0.32 V off, where 0.25 was allowed and predicting no change gives 0.44. That supports a large change's direction, and not its size. The other quantities are unchecked. No measured shift was compared for Eu. No measured shift was compared for Nb.", "limits": "There is no silicon channel, gate metal or fixed charge, and the layer was put at the interface by hand. The potentials have no explicit long-range electrostatics. PET-MAD's energies favour large dipoles more than r²SCAN's do, so it probably exaggerates differences between layers. The slab's free faces can set its gap. The melt's height is fixed by an assumed volume for each oxide, which the added thickness mostly repeats.", "note": "This is one small glass. Its step scatters from glass to glass by 0.6 to 1.2 V, depending on the layer, so only the mean of many is a prediction. A state's shares are of its weight inside VASP's PAW spheres, and another division would give other shares.", "zero_of_the_shifts": "The blank only adds HfO₂ to HfO₂, which should shift nothing, yet its vacuum step lies 0.26 ± 0.05 V from that of the stack with no layer, for an unknown cause. So the zero of these shifts is unsure by about that much, and those from the blank were mostly more negative than the measured ones. This layer's mean shift is negative from the blank and positive from the stack with no layer, so the calculation doesn't show which way it moves a threshold.", "threshold_shift_of_all_cells_V": {"mean": -0.213, "standard_error": 0.067, "cells": 127, "mean_from_the_stack_with_no_layer": 0.052}, "r2SCAN": {"vacuum_step_hafnia_less_silica_eV": -0.417, "slab_gap_eV": 2.591, "highest_filled_state_shares": {"O": 0.82, "Si": 0.0, "Hf": 0.01, "Nb": 0.02, "Eu": 0.15}, "lowest_empty_state_shares": {"O": 0.16, "Si": 0.01, "Hf": 0.0, "Nb": 0.83, "Eu": 0.0}, "threshold_shift_V": -1.209, "largest_force_left_eV_per_angstrom": 0.913, "dopants": {"Eu": {"effective_coordination_number": 4.84, "oxygen_bond_angstrom": 2.265, "share_of_its_oxygens_on_Si": 0.21, "share_of_its_oxygens_on_Hf": 0.5}, "Nb": {"effective_coordination_number": 4.67, "oxygen_bond_angstrom": 1.939, "share_of_its_oxygens_on_Si": 0.59, "share_of_its_oxygens_on_Hf": 0.12}}, "Si_O_Si_bridges": 41, "oxygens_on_one_Si": 14, "O_O_bonds": 0}, "structure_from_the_learned_potentials": {"cell_angstrom": [10.5, 10.5, 30.0], "elements": "O O O Si O Si Si Si O O O O O O Si O Si Si O O O O O O Si O Si O O Si Si Si O Si O O O Si Si O O O O O O O O Si O O O Si O Si O O O O O O Si O Si O Si O Si O Si O Si O O O O O O O Hf O O O O O O Hf Hf Hf O Hf O Hf O O Hf O O O O O O O O O O Hf O O Hf O O O O Hf O Hf Hf O O O O Hf O Hf O O Hf O O O Hf Hf O O Hf Hf Hf Hf O Hf Hf O O Hf O O O O O O O O Nb O Eu Nb O O O Eu O Eu O Nb Eu Nb O O", "tags": "101000111111111001111000110001010101111100111011101011100000001001110000112112112122122211111222121211211222112211112222212112211111212222212221111111111111111111111111", "positions_angstrom": [[3.184, 0.536, 10.158], [4.009, 0.845, 5.973], [1.273, 3.494, 12.462], [4.506, 9.771, 6.088], [3.148, 3.468, 6.44], [2.521, 4.906, 7.037], [3.338, 4.851, 10.007], [9.145, 2.956, 9.437], [7.306, 10.069, 11.937], [8.925, 8.755, 10.259], [8.92, 5.033, 11.773], [9.462, 2.467, 12.532], [2.038, 5.406, 10.854], [9.678, 9.992, 12.595], [8.321, 3.515, 12.013], [4.399, 2.02, 8.333], [7.486, 9.611, 6.279], [4.141, 1.861, 9.935], [1.162, 0.902, 11.863], [0.063, 2.732, 10.206], [6.092, 8.932, 14.413], [7.993, 0.663, 6.138], [10.472, 0.589, 6.522], [8.596, 8.468, 5.865], [5.887, 0.087, 11.345], [5.8, 7.661, 11.87], [9.773, 7.464, 6.421], [3.448, 8.718, 5.377], [9.188, 4.302, 8.55], [0.41, 2.319, 11.749], [3.411, 1.947, 7.036], [8.614, 9.076, 11.84], [0.634, 7.739, 5.531], [9.276, 6.128, 12.907], [2.069, 1.305, 7.694], [4.327, 4.882, 16.205], [3.622, 8.182, 10.582], [5.219, 8.576, 13.141], [1.625, 5.052, 12.394], [7.931, 3.026, 10.515], [2.666, 6.396, 6.329], [0.243, 10.16, 8.918], [8.693, 7.603, 12.578], [3.473, 3.275, 10.366], [8.615, 5.576, 14.333], [9.349, 5.873, 6.348], [5.786, 9.859, 9.939], [2.955, 5.333, 16.95], [0.989, 8.388, 10.408], [8.902, 1.745, 8.416], [5.43, 1.601, 10.942], [9.834, 4.478, 7.062], [4.605, 5.657, 10.622], [7.162, 4.629, 14.452], [0.431, 6.012, 13.047], [1.863, 9.152, 7.217], [10.144, 7.732, 7.998], [6.03, 9.548, 5.506], [9.42, 3.087, 6.256], [0.948, 4.583, 7.211], [9.185, 1.55, 6.816], [3.348, 5.159, 8.394], [4.97, 7.22, 10.526], [7.209, 9.273, 7.842], [2.166, 7.961, 6.102], [7.158, 3.677, 13.099], [10.265, 8.671, 9.345], [5.865, 5.629, 14.247], [1.078, 0.036, 7.578], [4.611, 9.432, 7.686], [5.838, 8.989, 8.64], [5.655, 7.423, 9.029], [0.717, 2.428, 18.958], [6.009, 9.409, 18.942], [1.708, 4.239, 24.571], [6.035, 2.637, 18.874], [8.381, 7.734, 20.752], [4.147, 0.73, 24.621], [9.868, 0.685, 19.362], [8.603, 2.426, 18.986], [1.743, 2.492, 22.614], [9.767, 0.906, 17.28], [1.707, 0.739, 24.567], [6.959, 7.734, 24.572], [0.638, 0.79, 20.989], [5.584, 4.233, 23.098], [0.336, 4.236, 23.095], [8.252, 5.982, 24.195], [3.156, 4.276, 20.684], [7.262, 2.459, 20.544], [5.363, 0.611, 17.169], [1.937, 5.932, 20.446], [1.773, 4.29, 16.701], [4.149, 4.232, 24.622], [5.584, 0.731, 23.099], [9.397, 0.735, 24.623], [3.989, 7.713, 13.757], [1.745, 9.484, 22.613], [8.708, 9.474, 18.92], [9.4, 4.234, 24.621], [0.672, 9.506, 19.089], [3.481, 9.564, 18.929], [9.716, 2.487, 22.805], [3.492, 2.496, 18.874], [0.642, 7.637, 20.936], [8.251, 9.482, 24.197], [9.721, 9.487, 22.808], [4.468, 2.482, 22.808], [7.277, 9.44, 20.5], [5.771, 5.949, 19.056], [6.994, 5.985, 22.612], [9.719, 5.984, 22.802], [3.138, 7.578, 20.383], [4.677, 4.181, 19.327], [5.846, 7.767, 20.92], [9.751, 4.226, 19.25], [8.25, 2.484, 24.198], [4.469, 9.481, 22.805], [6.995, 9.478, 22.614], [6.959, 4.236, 24.568], [1.709, 7.733, 24.565], [4.637, 0.73, 19.12], [1.745, 5.981, 22.609], [9.865, 7.691, 19.275], [0.58, 4.216, 20.921], [4.469, 5.982, 22.805], [0.333, 0.738, 23.098], [5.836, 0.77, 20.847], [3.136, 0.752, 20.696], [5.822, 4.171, 20.982], [2.098, 9.465, 20.456], [2.059, 2.456, 20.486], [9.401, 7.732, 24.618], [8.376, 0.694, 20.792], [0.336, 7.733, 23.093], [5.587, 7.731, 23.098], [3.0, 5.981, 24.194], [2.999, 2.484, 24.196], [4.149, 7.731, 24.622], [7.229, 6.014, 20.491], [3.0, 9.48, 24.196], [6.993, 2.482, 22.615], [6.956, 0.733, 24.568], [4.697, 7.82, 19.011], [0.901, 1.222, 14.777], [7.143, 3.732, 15.739], [8.65, 5.962, 19.007], [8.324, 4.218, 20.758], [3.292, 5.693, 18.491], [2.182, 9.309, 12.847], [0.655, 5.87, 18.89], [7.408, 8.25, 16.794], [0.691, 10.25, 13.72], [7.519, 0.2, 15.898], [7.331, 2.034, 17.02], [2.388, 9.54, 11.037], [2.938, 5.18, 13.371], [4.73, 8.076, 16.965], [9.74, 4.003, 17.124], [0.704, 2.395, 16.724], [0.184, 8.983, 14.891], [9.213, 9.448, 16.525], [10.083, 7.597, 17.261], [6.061, 9.347, 16.358], [0.053, 5.833, 16.33], [4.03, 6.037, 14.618], [4.765, 9.987, 12.383], [2.497, 6.516, 15.879]]}, "structure_after_r2SCAN": {"cell_angstrom": [10.5, 10.5, 30.0], "elements": "O O O Si O Si Si Si O O O O O O Si O Si Si O O O O O O Si O Si O O Si Si Si O Si O O O Si Si O O O O O O O O Si O O O Si O Si O O O O O O Si O Si O Si O Si O Si O Si O O O O O O O Hf O O O O O O Hf Hf Hf O Hf O Hf O O Hf O O O O O O O O O O Hf O O Hf O O O O Hf O Hf Hf O O O O Hf O Hf O O Hf O O O Hf Hf O O Hf Hf Hf Hf O Hf Hf O O Hf O O O O O O O O Nb O Eu Nb O O O Eu O Eu O Nb Eu Nb O O", "tags": "101000111111111001111000110001010101111100111011101011100000001001110000112112112122122211111222121211211222112211112222212112211111212222212221111111111111111111111111", "positions_angstrom": [[3.166, 0.525, 10.124], [4.009, 0.845, 5.973], [1.344, 3.481, 12.478], [4.506, 9.771, 6.088], [3.148, 3.468, 6.44], [2.521, 4.906, 7.037], [3.342, 4.819, 10.01], [9.168, 2.948, 9.45], [7.299, 10.062, 11.913], [8.897, 8.748, 10.228], [8.87, 5.004, 11.717], [9.504, 2.49, 12.587], [2.08, 5.385, 10.873], [9.639, 9.954, 12.569], [8.331, 3.482, 12.019], [4.399, 2.02, 8.333], [7.486, 9.611, 6.279], [4.131, 1.839, 9.938], [1.154, 0.861, 11.851], [0.077, 2.719, 10.232], [6.253, 8.767, 14.275], [7.993, 0.663, 6.138], [10.472, 0.589, 6.522], [8.596, 8.468, 5.865], [5.865, 0.054, 11.355], [5.808, 7.581, 11.828], [9.773, 7.464, 6.421], [3.448, 8.718, 5.377], [9.188, 4.302, 8.55], [0.453, 2.319, 11.787], [3.411, 1.947, 7.036], [8.576, 9.04, 11.814], [0.634, 7.739, 5.531], [9.313, 6.096, 12.824], [2.069, 1.305, 7.694], [4.154, 4.224, 16.04], [3.631, 8.108, 10.522], [5.211, 8.45, 13.106], [1.739, 5.056, 12.46], [7.956, 2.947, 10.532], [2.666, 6.396, 6.329], [0.243, 10.16, 8.918], [8.688, 7.56, 12.524], [3.447, 3.24, 10.354], [8.653, 5.516, 14.245], [9.349, 5.873, 6.348], [5.781, 9.872, 9.924], [2.761, 4.575, 16.806], [0.969, 8.335, 10.374], [8.902, 1.745, 8.416], [5.394, 1.571, 10.972], [9.834, 4.478, 7.062], [4.652, 5.582, 10.573], [7.223, 4.575, 14.445], [0.437, 5.975, 12.943], [1.863, 9.152, 7.217], [10.144, 7.732, 7.998], [6.03, 9.548, 5.506], [9.42, 3.087, 6.256], [0.948, 4.583, 7.211], [9.185, 1.55, 6.816], [3.348, 5.159, 8.394], [4.976, 7.146, 10.497], [7.209, 9.273, 7.842], [2.166, 7.961, 6.102], [7.143, 3.628, 13.089], [10.248, 8.668, 9.342], [5.904, 5.502, 14.46], [1.078, 0.036, 7.578], [4.611, 9.432, 7.686], [5.838, 8.989, 8.64], [5.655, 7.423, 9.029], [0.628, 1.49, 19.089], [5.926, 8.463, 18.725], [1.679, 3.217, 24.441], [5.966, 1.692, 18.664], [8.303, 6.718, 20.58], [4.118, -0.292, 24.491], [9.833, -0.307, 19.308], [8.56, 1.428, 18.97], [1.714, 1.47, 22.484], [10.03, 0.003, 17.289], [1.678, -0.283, 24.438], [6.93, 6.712, 24.442], [0.624, -0.28, 20.895], [5.555, 3.211, 22.968], [0.307, 3.214, 22.966], [8.223, 4.96, 24.066], [3.126, 3.256, 20.546], [7.146, 1.44, 20.415], [4.779, -0.45, 16.96], [1.909, 4.945, 20.362], [1.565, 3.569, 16.511], [4.12, 3.21, 24.492], [5.555, -0.291, 22.969], [9.368, -0.287, 24.494], [4.035, 7.656, 13.847], [1.716, 8.462, 22.484], [8.664, 8.51, 18.831], [9.371, 3.212, 24.491], [0.611, 8.475, 18.995], [3.406, 8.494, 18.809], [9.686, 1.465, 22.676], [3.321, 1.518, 18.64], [0.623, 6.658, 20.832], [8.222, 8.46, 24.067], [9.692, 8.465, 22.678], [4.438, 1.46, 22.678], [7.215, 8.462, 20.335], [5.684, 4.945, 18.912], [6.965, 4.963, 22.482], [9.69, 4.962, 22.672], [3.127, 6.565, 20.287], [4.597, 3.205, 19.155], [5.788, 6.796, 20.719], [9.744, 3.225, 19.307], [8.22, 1.462, 24.068], [4.44, 8.459, 22.676], [6.966, 8.456, 22.485], [6.93, 3.214, 24.438], [1.68, 6.711, 24.435], [4.508, -0.291, 18.932], [1.716, 4.959, 22.479], [9.816, 6.692, 19.168], [0.584, 3.241, 20.887], [4.44, 4.96, 22.675], [0.304, -0.284, 22.968], [5.776, -0.229, 20.665], [3.09, -0.256, 20.499], [5.745, 3.15, 20.818], [2.029, 8.425, 20.349], [2.052, 1.46, 20.45], [9.372, 6.71, 24.488], [8.302, -0.309, 20.702], [0.307, 6.711, 22.963], [5.558, 6.709, 22.968], [2.971, 4.959, 24.064], [2.97, 1.462, 24.067], [4.12, 6.709, 24.492], [7.171, 4.998, 20.34], [2.971, 8.458, 24.066], [6.964, 1.46, 22.486], [6.927, -0.289, 24.438], [4.639, 6.837, 18.903], [0.937, 0.957, 14.78], [7.641, 3.679, 15.707], [8.568, 4.906, 18.849], [8.247, 3.22, 20.687], [3.17, 4.703, 18.401], [2.261, 9.204, 12.794], [0.545, 4.888, 18.908], [7.343, 7.482, 16.546], [0.706, 10.033, 13.662], [7.449, -0.387, 16.282], [7.668, 1.693, 16.912], [2.408, 9.482, 10.982], [2.979, 5.276, 13.444], [4.727, 7.053, 16.639], [9.763, 2.835, 17.243], [1.197, 1.439, 16.92], [0.244, 8.659, 14.759], [9.265, 8.612, 16.444], [9.966, 6.649, 17.163], [6.039, 8.734, 16.241], [-0.468, 4.757, 16.265], [4.059, 6.033, 14.97], [4.774, 9.894, 12.382], [2.329, 5.96, 16.06]]}, "run_times": ["melt and quench of 2 cells with the learned potential PET-MAD, 64 runs (168 atoms): 2,501 to 6,194 s each on 4 vCPUs (AMD EPYC, Intel Xeon).", "r²SCAN relaxation in VASP, 128 runs (168 atoms): 1,434 to 18,487 s each on 16 vCPUs (AMD EPYC, Intel Xeon).", "HSE06 single point in VASP, 4 runs (168 atoms): 1,682 to 2,807 s each on 16 vCPUs (AMD EPYC, Intel Xeon)."]}